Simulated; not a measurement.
{"formula": "Ni2FeSe4", "space_group": "C2/m", "property": "plasma frequency and Fermi velocity", "method": {"name": "r²SCAN", "program": "The DFT code and BoltzTraP2 26.3.1", "known_error": "In our tests on 28 metals, its plasma frequencies missed the measured ones by 13% in the median and were mostly too high, most of all in the magnets Fe and FeSn, at 1.7 and 2.6 times the measured."}, "notes": ["BoltzTraP2 interpolated the bands from 1130 irreducible k-points. The sums over the Fermi surface are at 300 K, without spin–orbit coupling. The plasma frequency is Drude's, unscreened. All electrons are taken to have one mean free path λ, which isn't calculated. Correlations that make electrons heavier are left out.", "These are the figures of the magnetic order that is given, and can change much with that order.", "The remaining notes are on the crystal's structure and ground state.", "A real form can lie above another if it is made at high pressure or temperature. DFT can also misrank two forms, as r²SCAN puts rutile above anatase, and hcp Co above bcc.", "A non-collinear magnetic order, of which none was calculated, may be lower.", "Without a U, r²SCAN can turn an insulating sulfide or selenide with moments into a metal, as r²SCAN did GaV₄S₈ in our tests, though most such metals had no gap in HSE06 either.", "r²SCAN can give a metal moments that are too large, or that the real one lacks, and can choose the wrong order."], "values": {"plasma_frequency_eV": 3.03, "rms_fermi_velocity_1e5_m_per_s": 3.74, "resistivity_times_mean_free_path_1e-16_ohm_m2": 22.5, "lowest_plasma_frequency_eV": 2.36, "highest_plasma_frequency_eV": 3.6, "resistivity_times_mean_free_path_along_best_axis_1e-16_ohm_m2": 17.2, "resistivity_times_mean_free_path_along_worst_axis_1e-16_ohm_m2": 35.3, "spin_polarisation_of_current_percent": -48}, "structure": {"cell": {"a": 12.673, "b": 3.609, "c": 6.26, "beta": 119.18}, "sites": [["Ni", "4i", 0.2585, 0, 0.2729], ["Fe", "2a", 0, 0, 0], ["Se", "4i", 0.1265, 0, 0.4556], ["Se", "4i", 0.3645, 0, 0.0294]], "relaxed_in": "r²SCAN", "starting_structure": "a calculated one from the Materials Project"}, "ground_state": {"method": "r²SCAN", "program": "dft", "energy_above_hull_meV_per_atom": 44, "magnetic_order": "ferrimagnetic"}, "notes_on_the_results": {"notes": ["The plasma frequency is 3.60 eV at 30° from the normal to the ab plane, 2.99 along b and 2.36 at 30° from a, with a root mean square of 3.03.", "The resistivity times λ is 17.2 × 10⁻¹⁶ Ω m² at 28° from the normal to the ab plane, 21.5 along b and 35.3 at 28° from a, with a harmonic mean of 22.5.", "The mean plasma frequency is 1.54 eV for the majority spin and 2.60 eV for the minority spin, which add in squares. In these sums the two spins have 0.08 and 0.37 states per eV and atom, with root-mean-square velocities of 4.61 and 3.53 × 10⁵ m/s. With one relaxation time, the current's spin polarisation is 48%, in favour of the minority spin.", "The remaining notes are on the crystal's structure and ground state.", "The crystal lies 44 meV per atom above another structure of this formula, one built by analogy in space group Fd-3m."]}, "run_times": {"this_property": ["r²SCAN single point with band energies, 6 runs (7 atoms, 768 k-points, spin-polarised): from 40 s (bands at 320 k-points) to 97 s (bands at 463 k-points) on 16 vCPUs, summing to 6.8 min.", "BoltzTraP2, band interpolation and Boltzmann transport, 3 runs (7 atoms, 11 bands): from 5 s (152 irreducible k-points) to 10 s (1,130 irreducible k-points) on 4 vCPUs (Intel Xeon), summing to 21 s.", "Together these used 1.8 vCPU-hours."]}}